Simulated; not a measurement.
{"formula": "SrNi3", "space_group": "R-3m", "property": "electric field gradients and quadrupole couplings", "method": {"name": "r²SCAN", "program": "dft", "known_error": "In our tests on 74 crystals, none a known magnet or with a U, 83 quadrupole couplings lay typically 10% from the measured ones, but small ones can be far off, and in four salts with nearly degenerate d orbitals Fe's Mössbauer splittings were mostly 1.6 to 3 times too large."}, "notes": ["The gradients are those of the magnetic state, whose order, uneven filling of the orbitals or slight distortion can give a site a gradient or an asymmetry that the structure's symmetry forbids. An NQR line leaves out the hyperfine field of that order, which would split it."], "caution": "Some of these results are doubtful; see the notes after them.", "values": {"sites": null}, "structure": {"cell": {"a": 4.038, "c": 15.322}, "sites": [["Sr", "3a", 0, 0, 0], ["Ni", "3b", 0, 0, 0.5], ["Ni", "6c", 0, 0, 0.1847]], "relaxed_in": "r²SCAN", "starting_structure": "a calculated one from the Alexandria database"}, "ground_state": {"method": "r²SCAN", "program": "dft", "energy_above_hull_meV_per_atom": 27, "magnetic_order": "ferromagnetic", "kind_of_order_is_decided_in_this_method": false}, "notes_on_the_results": {"notes": ["The gradients are for atoms at rest. Vzz is the tensor's principal value of largest size, in 10²¹ V/m², and η its asymmetry. C_Q is the size of eQVzz/h, for ⁶¹Ni, which has spin 3/2 and Q = +162 mb (Stone, IAEA, INDC(NDS)-0833, 2021). A site's number counts its element's sites in the structure's order. None is given as a value, since a gradient at Ni didn't settle.", "At Ni1, Vzz = −3.95 along c and η = 0, so ⁶¹Ni has C_Q = 15.5 MHz and its NQR line at 7.74 MHz.", "The gradient at Ni2 didn't settle, since its Vzz of about +0.03 changes by 0.06 on a coarser mesh of k-points.", "By Löwdin's projections, Ni1's d orbitals hold 8.85 electrons, and dxy + dx²−y² − (dxz + dyz)/2 − dz² is −0.31, with z along the axis of Vzz. These counts move charge from anions to cations, so they compare only between sites with like neighbours, and to about 0.03 electron. A positive imbalance makes Vzz more positive, but uneven p orbitals, which aren't counted, often outweigh it.", "Vzz at other sites: Sr −9.37.", "At another element's site that isn't called unsure, a coarser mesh of k-points may change the gradient by up to a quarter, or by 0.04 × 10²¹ V/m² where it is small.", "The remaining notes are on the crystal's structure and ground state.", "The magnetic order is undecided, since the lowest states are too close to rank with confidence. DFT often gives a metal weak moments that the real one lacks, so this one's may not be real."]}, "run_times": {"this_property": ["r²SCAN single point with electric field gradients, 2 runs (4 atoms, spin-polarised): 40 s (5,600 k-points) and 99 s (15,680 k-points) on 16 vCPUs (AMD EPYC).", "r²SCAN single point (4 atoms, 4,000 k-points, spin-polarised): 41 s on 16 vCPUs (AMD EPYC).", "Together these used 48 vCPU-minutes."]}}